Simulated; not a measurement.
{"formula": "Hf6Ru7Ga16", "space_group": "Fm-3m", "property": "electric field gradients and quadrupole couplings", "method": {"name": "r²SCAN", "program": "dft", "known_error": "In our tests on 74 crystals, 83 quadrupole couplings of various elements lay typically 10% from the measured ones, and within 25% four times in five, though small ones can be far off."}, "notes": ["The gradients are for atoms at rest. Vzz is the tensor's principal value of largest size. A coupling is the size of eQVzz/h, for the isotope's tabulated quadrupole moment Q (Stone, IAEA, INDC(NDS)-0833, 2021). A site's number counts its element's sites in the structure's order.", "Spin–orbit coupling is left out, which can move the gradients at and beside Hf. In our tests it moved some heavy elements' by next to nothing, and Bi's in Bi₂Se₃ by over half."], "caution": "Some of these results are doubtful; see the notes after them.", "values": {"sites": {"Hf": {"Vzz_1e21_V_per_m2": 21.1, "asymmetry": 0.0, "isotope": "177Hf", "quadrupole_coupling_size_MHz": 1721, "highest_NQR_line_MHz": 369}, "Ru1": {"Vzz_1e21_V_per_m2": 0.0}, "Ru2": {"Vzz_1e21_V_per_m2": -3.08, "asymmetry": 0.37, "isotope": "101Ru", "quadrupole_coupling_size_MHz": 34.2, "highest_NQR_line_MHz": 10.0}, "Ga1": {"Vzz_1e21_V_per_m2": 3.11, "asymmetry": 0.0, "Vzz_axis": "along ⟨111⟩ (towards a neighbouring Ru)", "isotope": "69Ga", "quadrupole_coupling_size_MHz": 12.9, "highest_NQR_line_MHz": 6.43}, "Ga2": {"Vzz_1e21_V_per_m2": 9.04, "asymmetry": 0.0, "Vzz_axis": "along ⟨111⟩", "isotope": "69Ga", "quadrupole_coupling_size_MHz": 37.4, "highest_NQR_line_MHz": 18.7}}}, "structure": {"cell": {"a": 12.26}, "sites": [["Hf", "24e", 0.2852, 0, 0], ["Ru", "4a", 0, 0, 0], ["Ru", "24d", 0, 0.25, 0.25], ["Ga", "32f", 0.1235, 0.1235, 0.1235], ["Ga", "32f", 0.345, 0.345, 0.345]], "relaxed_in": "r²SCAN", "starting_structure": "a calculated one from the Open Quantum Materials Database"}, "ground_state": {"method": "r²SCAN", "program": "dft", "energy_above_hull_meV_per_atom": 94, "magnetic_order": "none"}, "notes_on_the_results": {"notes": ["By Löwdin's projections, Ga1's p orbital along the axis of Vzz holds 0.69 electrons, and the two across it 0.78 each on average; Ga2's p orbital along the axis of Vzz holds 0.70 electrons, and the two across it 0.78 each on average. These counts move charge from anions to cations, so they compare only between sites with like neighbours, and to about 0.03 electron. In our tests an imbalance of under 0.2 electron followed the gradient poorly.", "At Hf and Ru2, a coarser mesh of k-points may change the gradient by up to a quarter, or by 0.04 × 10²¹ V/m² where it is small."]}, "run_times": {"this_property": ["r²SCAN single point with electric field gradients (29 atoms, 6×6×6 k-mesh): 18 s on 16 vCPUs (AMD EPYC).", "r²SCAN single point with electric field gradients (29 atoms, 5×5×5 k-mesh): 38 s on 4 vCPUs (AMD EPYC).", "r²SCAN single point (29 atoms, 6×6×6 k-mesh): 28 s on 16 vCPUs (AMD EPYC).", "Together these used 15 vCPU-minutes."]}}